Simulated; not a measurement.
{"about": "The threshold displacement energy is the least kinetic energy that one atom of a crystal has to be given for a defect to be left behind. It decides which ions and electrons damage the crystal in plasma etching, ion implantation and electron microscopy, and it depends strongly on the direction of the kick.", "case": "B, bonded to 4 N, in BN (zinc blende structure), kicked in one direction (random direction 3, along [−1 −0.72 0.65], 11° from pointing at a bonded neighbour)", "series": ["Displacing B, bonded to 4 N, in BN (zinc blende structure), as the kick's direction (indexed in cubic axes) changes", "Displacing an atom A, bonded to 4 X, in crystals AX of the zinc blende structure, with the kick's direction fixed (random direction 3, along [−1 −0.72 0.65], 11° from pointing at a bonded neighbour), as the crystal changes"], "method": "Born–Oppenheimer molecular dynamics in r²SCAN, in VASP (plane waves to 400 eV, the PAW files B_GW, N_GW_new, the Γ point alone, no spin, and Gaussian smearing of 0.1 eV), in a cell of 184 atoms at the lattice constants of r²SCAN. One atom of the relaxed crystal is given the kick, and our own velocity Verlet integrator moves the atoms on VASP's forces. Friction on the half of the atoms that lie farthest from the kick stands in for the rest of the crystal. A trajectory ends once every atom is back on a site of its own element, though not necessarily its first one, or once the damage has stopped changing. What is left is then relaxed, and counts as damage if an atom is still out of place and the cell lies over 0.5 eV above the perfect one. The kick is raised in strides of 20%, or more while no atom gets far, and the first stride that leaves damage is halved. Where an atom first went over 1.8 bonds and came back, at under two thirds of the threshold, the kicks 9.5% on either side are tried too.", "limits": "The nuclei are classical and start at rest, with no thermal or zero-point motion, which would blur the threshold. The electrons stay in their lowest state without spin, so excited states and doping play no part. The cell as a whole is neutral, though a vacancy and an interstitial in it can take opposite charges. Damage counts as lasting if it's still there at the end, however small the barrier to its healing, so much of it may not survive at room temperature. A stronger kick doesn't always leave more damage, and a narrow window of damage can be missed between the kicks that were tried, or below them.", "tests_of_the_method": "The cell's size, the friction and the rules for ending a trajectory were tested without DFT, on 180 thresholds in eight classical models of Si, diamond, SiC, GaN, CdTe, quartz and MgO, against longer runs in cells of about 4,000 atoms with no friction, and with the damage relaxed in both. Of the thresholds for any damage, 60% were the same and 86% within 20%, but 8% differed by over a factor of 1.5, and those for a vacancy and an interstitial did about as well. In the same models a search in steps of 9.5% found a lower window of damage in a tenth of the cases, a median 30% lower. The PAW files' errors at short range are from two free atoms' energy in r²SCAN, in VASP at 400 eV, less that with all electrons, in PySCF. Of 24 relaxed vacancy–interstitial pairs that were drawn at random (in Al2O3, AlN, GaAs, Ge, MgO, Si3N4, SiC, SiGe, SiO2), and run for 0.5 ps at about 250 K, 24 lasted. ", "lab_check": "In tetrahedral semiconductors this method passed its check against measurements. It sets r²SCAN's least threshold for a vacancy and an interstitial, over 10 to 16 directions, against one study's least threshold for each atom, as measured by irradiation with electrons: Si in Si, 10.4 against 12.9 eV (−19%, Loferski and Rappaport, Phys. Rev. 111, 432 (1958)); Ge in Ge, 9.52 against 14.5 eV (−34%, Loferski and Rappaport, Phys. Rev. 111, 432 (1958)); C in diamond, 31.1 against 35 eV (−11%, Phys. Rev. B 14, 3690 (1976)); C in SiC (3C), 18 against 21 eV (−14%, Limoge, C. R. Physique 9, 370 (2008)); As in GaAs, 10.4 against 10 eV (+4%, Barry et al., IEEE Trans. Nucl. Sci. 37, 1726 (1990)); P in InP, 10.4 against 8 eV (+30%, Massarani and Bourgoin, Phys. Rev. B 34, 2470 (1986)); Ga in GaN, 23.7 against 19 eV (+25%, IEEE Trans. Nucl. Sci. (2002)). The median error is 19%, against a pass mark of 25%. Of the 13 pairs whose measured values differ by a factor of 1.5 or more, 11 are in the right order, against a mark of 80%, and the error in their log ratios is 32% of those ratios' size, against a mark of 50%. Our rule for an empty site was changed after InP's first results had been seen. That is 7 of the 14 atoms that were planned, and the rest were left out for their cost and their little use in chips. Indium in InP wasn't among them, as its two measurements disagree (3 to 4 eV, and 6.7), but our 10.4 eV is at least 55% over both, and with 6.7 the pairs' order would just miss its mark. Our damage may be among any element and has to last only a picosecond or less, whereas a measurement is put down to one element, and sees only defects that last far longer.", "crystal_in_r²SCAN": {"name": "BN (zinc blende structure)", "axes_in_which_directions_are_indexed_Å": {"a": [3.609, 0.0, 0.0], "b": [0.0, 3.609, 0.0], "c": [0.0, 0.0, 3.609]}, "volume_per_atom_Å³": 5.88, "masses_Da": {"B": 10.81, "N": 14.01}, "shortest_distance_between_the_supercell's_images_Å": 11.1, "the_struck_atom's_bonds_Å": {"N": [1.56, 1.56, 1.56, 1.56]}, "the_struck_atom's_Bader_charge": 2.19, "mean_Bader_charges": {"B": 2.19, "N": -2.19}}, "direction": {"name": "random direction 3, along [−1 −0.72 0.65], 11° from pointing at a bonded neighbour", "unit_vector": [-0.719, -0.515, 0.467], "atoms_near_its_line": [{"element": "N", "ahead_Å": 1.53, "aside_Å": 0.3}, {"element": "B", "ahead_Å": 2.14, "aside_Å": 1.39}, {"element": "B", "ahead_Å": 2.23, "aside_Å": 1.25}, {"element": "N", "ahead_Å": 3.67, "aside_Å": 1.4}, {"element": "N", "ahead_Å": 3.76, "aside_Å": 1.15}, {"element": "B", "ahead_Å": 4.37, "aside_Å": 0.68}]}, "threshold_displacement_energy_in_r²SCAN": {"for_any_lasting_damage": {"eV": 34.2, "between_eV": [32.6, 35.7]}, "for_a_vacancy_and_an_interstitial": {"eV": 34.2, "between_eV": [32.6, 35.7]}, "about": "Each is the middle of the two kicks that it lies between. The second needs an empty site: one that is left over when as many sites as possible are each given an atom of their own, within 0.8 of their shortest bond, or 0.65 for an atom of another element that has a nearer site. The second is usually sought up to three times the first, or 153 eV. The first also counts switched bonds and swapped atoms, if they cost over 0.5 eV. Either counts damage among any of the crystal's elements, and not only the struck one."}, "kicks_tried_in_r²SCAN": [{"kick_eV": 11.9, "outcome": "no damage: the crystal healed", "farthest_move_of_the_struck_atom_Å": 0.62, "most_kinetic_energy_of_another_atom_eV": 5.3, "fs": 45, "steps": 31, "drift_in_energy_as_percent_of_the_kick": -0.2}, {"kick_eV": 17.2, "outcome": "no damage: the crystal healed", "farthest_move_of_the_struck_atom_Å": 0.71, "most_kinetic_energy_of_another_atom_eV": 8.5, "fs": 45, "steps": 36, "drift_in_energy_as_percent_of_the_kick": 0.0}, {"kick_eV": 24.8, "outcome": "no damage: the crystal healed", "farthest_move_of_the_struck_atom_Å": 0.79, "most_kinetic_energy_of_another_atom_eV": 13.5, "fs": 47, "steps": 43, "drift_in_energy_as_percent_of_the_kick": 0.3}, {"kick_eV": 29.7, "outcome": "no damage: the crystal healed", "farthest_move_of_the_struck_atom_Å": 0.84, "most_kinetic_energy_of_another_atom_eV": 16.6, "fs": 54, "steps": 51, "drift_in_energy_as_percent_of_the_kick": -0.4}, {"kick_eV": 32.6, "outcome": "no damage: the crystal healed", "farthest_move_of_the_struck_atom_Å": 0.9, "most_kinetic_energy_of_another_atom_eV": 18.6, "fs": 149, "steps": 81, "drift_in_energy_as_percent_of_the_kick": -0.7}, {"kick_eV": 35.7, "outcome": "damage (empty sites: 1 N; atoms between sites or sharing one: 2 N)", "farthest_move_of_the_struck_atom_Å": 0.98, "most_kinetic_energy_of_another_atom_eV": 20.8, "stored_energy_eV": 14.59, "fs": 174, "steps": 90, "drift_in_energy_as_percent_of_the_kick": -0.2}], "course_of_the_weakest_damaging_kick_in_r²SCAN": {"kick_eV": 35.7, "columns": ["fs", "the struck atom's distance from its site, Å", "its kinetic energy, eV", "the cell's potential energy, eV"], "rows": [[2.23, 0.54, 26.49, 8.83], [3.15, 0.72, 14.53, 18.65], [4.73, 0.87, 3.58, 15.32], [6.76, 0.9, 4.59, 10.02], [10.13, 0.93, 3.95, 17.93], [15.3, 0.98, 0.21, 26.73], [24.19, 0.81, 1.42, 26.92], [35.34, 0.41, 1.94, 25.73], [52.03, 0.16, 1.14, 25.0], [76.18, 0.29, 0.71, 23.49], [114.23, 0.06, 0.47, 21.7], [171.19, 0.07, 0.25, 20.37]], "highest_potential_energy": {"eV": 26.92, "as_percent_of_the_kick": 75, "fs": 24.2, "the_struck_atom's_distance_from_its_site_Å": 0.81}, "most_kinetic_energy_of_another_atom": {"element": "N", "eV": 20.77, "fs": 6.1}, "closest_approaches_Å": {"B–B": 1.83, "B–N": 0.89, "N–N": 1.22}, "error_of_the_PAW_files_for_two_free_atoms_that_close_as_percent_of_the_kick": {"B–N": 0.1, "N–N": 0.2}}, "what_it_leaves_in_r²SCAN": {"kick_eV": 35.7, "the_struck_atom_ends": "on its own site, 0.0 Å from its start", "empty_sites": [{"element": "N", "from_the_struck_atom's_site_Å": 1.56}], "atoms_out_of_place": 2, "those_atoms": [{"atom": "another N (number 143)", "moved_Å": 2.21, "nearest_site": "N", "from_that_site_Å": 0.58, "from_the_nearest_empty_site_or_its_periodic_image_Å": 2.21, "shares_that_site_with_number": 29, "neighbours_Å": [["N", 1.31], ["B", 1.47], ["B", 1.47], ["B", 1.68]]}, {"atom": "another N (number 29)", "moved_Å": 0.76, "nearest_site": "N", "from_that_site_Å": 0.76, "from_the_nearest_empty_site_or_its_periodic_image_Å": 2.92, "shares_that_site_with_number": 143, "neighbours_Å": [["N", 1.31], ["B", 1.33], ["B", 1.35]]}], "atoms_that_took_a_like_atom's_site": 0, "stored_energy_eV": 14.59, "stored_as_percent_of_the_kick": 41}, "energies_by_method": {"about": "Single points in VASP, without spin, on the r²SCAN structures from the kick of 35.7 eV, each less the perfect cell's energy in the same method. They show how far the methods agree on the energies behind the threshold, and aren't thresholds themselves.", "potential_energy_of_its_highest_frame": {"r²SCAN": {"eV": 26.92}, "PBEsol": {"eV": 25.7, "percent_over_r²SCAN": -4.5}, "RPBE": {"eV": 26.16, "percent_over_r²SCAN": -2.8}, "HSE06": {"eV": 27.08, "percent_over_r²SCAN": 0.6}, "with_other_settings": {"r²SCAN on four k-points": {"eV": 26.94, "percent_over_r²SCAN": 0.1}}, "the_methods_agree_on_its_sign": true}, "energy_stored_in_the_relaxed_damage": {"r²SCAN": {"eV": 14.59}, "PBEsol": {"eV": 13.91, "percent_over_r²SCAN": -4.6}, "RPBE": {"eV": 14.33, "percent_over_r²SCAN": -1.8}, "HSE06": {"eV": 14.47, "percent_over_r²SCAN": -0.8}, "with_other_settings": {"r²SCAN on four k-points": {"eV": 14.61, "percent_over_r²SCAN": 0.2}}, "the_methods_agree_on_its_sign": true}, "spin": "In r²SCAN, a start from parallel moments on the atoms around the damage finds no lower state with spin."}, "projectiles_from_r²SCAN's_threshold_for_any_damage": {"about": "The least energy with which each could hand a free atom of this element 34.2 eV, in one head-on collision. These aren't a real ion's thresholds: it loses energy on its way in and pushes on several atoms at once, but in a compound can hand on more by way of another element's atom.", "ions_eV": {"H": 110.0, "He": 43.4, "B": 34.2, "F": 37.0, "Ar": 51.0, "As": 77.6, "Xe": 122.0}, "electron_keV": 147.0}, "structures": {"about": "Lengths are in Å, positions are Cartesian, and atoms are counted from 0.", "primitive_cell": {"symbols": ["B", "N"], "cell": [[0.0, 1.8044, 1.8044], [1.8044, 0.0, 1.8044], [1.8044, 1.8044, 0.0]], "positions": [[0.0, 0.0, 0.0], [0.9022, 0.9022, 0.9022]]}, "struck_atom_of_the_primitive_cell": 0, "supercell_in_primitive_vectors": [[5, -2, -3], [3, 3, -2], [4, -2, 2]], "struck_atom_of_the_supercell": {"number": 0, "starts_at": [0.0, 0.0, 0.0]}, "supercell_after_the_kick_of_35.7_eV": {"symbols": ["B", "N", "B", "N", "B", "N", "B", "N", "B", "N", "B", "N", "B", "N", "B", "N", "B", "N", "B", "N", "B", "N", "B", "N", "B", "N", "B", "N", "B", "N", "B", "N", "B", "N", "B", "N", "B", "N", "B", "N", "B", "N", "B", "N", "B", "N", "B", "N", "B", "N", "B", "N", "B", "N", "B", "N", "B", "N", "B", "N", "B", "N", "B", "N", "B", "N", "B", "N", "B", "N", "B", "N", "B", "N", "B", "N", "B", "N", "B", "N", "B", "N", "B", "N", "B", "N", "B", "N", "B", "N", "B", "N", "B", "N", "B", "N", "B", "N", "B", "N", "B", "N", "B", "N", "B", "N", "B", "N", "B", "N", "B", "N", "B", "N", "B", "N", "B", "N", "B", "N", "B", "N", "B", "N", "B", "N", "B", "N", "B", "N", "B", "N", "B", "N", "B", "N", "B", "N", "B", "N", "B", "N", "B", "N", "B", "N", "B", "N", "B", "N", "B", "N", "B", "N", "B", "N", "B", "N", "B", "N", "B", "N", "B", "N", "B", "N", "B", "N", "B", "N", "B", "N", "B", "N", "B", "N", "B", "N", "B", "N", "B", "N", "B", "N"], "cell": [[-9.0221, 3.6089, 5.4133], [1.8044, 1.8044, 10.8266], [0.0, 10.8266, 3.6089]], "positions": [[-0.04, 0.01, -0.01], [0.88, 0.88, 0.91], [-0.01, 1.79, 1.8], [0.9, 2.7, 2.71], [0.0, 5.42, 1.81], [0.9, 6.32, 2.72], [-1.81, 1.8, 3.6], [-0.9, 2.7, 4.5], [0.0, 3.61, 3.61], [0.91, 4.51, 4.51], [0.0, 1.8, 5.41], [0.9, 2.7, 6.31], [-3.61, 3.61, 3.61], [-2.7, 4.52, 4.51], [-1.8, 5.43, 3.62], [-0.91, 6.35, 4.53], [0.0, 7.24, 3.63], [0.94, 8.11, 4.49], [-1.8, 3.61, 5.41], [-0.89, 4.51, 6.32], [0.02, 5.41, 5.44], [1.03, 6.18, 6.36], [0.01, 3.61, 7.22], [0.92, 4.48, 8.14], [-5.41, 3.61, 5.42], [-4.51, 4.51, 6.31], [-3.61, 5.41, 5.41], [-2.72, 6.33, 6.3], [-1.94, 7.27, 5.31], [-0.2, 7.95, 6.55], [0.23, 8.83, 5.62], [0.95, 9.96, 6.33], [-3.61, 3.61, 7.21], [-2.7, 4.52, 8.11], [-1.79, 5.43, 7.21], [-0.87, 6.27, 8.16], [0.22, 7.03, 7.4], [1.05, 8.07, 8.26], [-1.81, 3.61, 9.01], [-0.9, 4.5, 9.93], [0.02, 5.38, 9.05], [0.93, 6.3, 9.96], [-0.01, 3.61, 10.83], [0.9, 4.5, 11.74], [-7.22, 5.4, 5.42], [-6.32, 6.31, 6.32], [-5.42, 7.22, 5.41], [-4.52, 8.13, 6.31], [-3.67, 9.06, 5.38], [-2.81, 10.02, 6.28], [-1.88, 10.89, 5.39], [-0.91, 11.71, 6.29], [-7.21, 3.61, 7.22], [-6.31, 4.52, 8.12], [-5.41, 5.41, 7.22], [-4.51, 6.32, 8.11], [-3.62, 7.22, 7.21], [-2.72, 8.13, 8.1], [-1.94, 9.12, 7.15], [-0.91, 9.9, 8.08], [0.0, 10.81, 7.2], [0.9, 11.72, 8.11], [-5.41, 3.61, 9.02], [-4.51, 4.52, 9.92], [-3.6, 5.42, 9.01], [-2.7, 6.32, 9.91], [-1.78, 7.22, 9.01], [-0.89, 8.11, 9.92], [0.03, 8.99, 9.02], [0.91, 9.92, 9.93], [-3.61, 3.62, 10.82], [-2.71, 4.52, 11.73], [-1.8, 5.42, 10.82], [-0.9, 6.31, 11.73], [0.01, 7.21, 10.83], [0.9, 8.13, 11.74], [-1.82, 3.63, 12.63], [-0.9, 4.51, 13.53], [0.0, 5.42, 12.63], [0.9, 6.32, 13.54], [-7.22, 7.21, 7.22], [-6.32, 8.12, 8.12], [-5.42, 9.03, 7.22], [-4.52, 9.93, 8.12], [-3.66, 10.87, 7.21], [-2.71, 11.74, 8.11], [-7.22, 5.41, 9.02], [-6.31, 6.31, 9.92], [-5.41, 7.21, 9.02], [-4.5, 8.11, 9.92], [-3.61, 9.02, 9.01], [-2.7, 9.92, 9.91], [-1.8, 10.82, 9.0], [-0.9, 11.72, 9.91], [-5.41, 5.41, 10.82], [-4.5, 6.3, 11.73], [-3.6, 7.21, 10.82], [-2.7, 8.11, 11.72], [-1.8, 9.02, 10.82], [-0.91, 9.93, 11.72], [0.0, 10.82, 10.82], [0.9, 11.73, 11.73], [-3.61, 5.41, 12.63], [-2.7, 6.31, 13.53], [-1.8, 7.22, 12.63], [-0.91, 8.13, 13.53], [-0.01, 9.03, 12.63], [0.89, 9.96, 13.56], [-7.22, 10.83, 7.23], [-6.32, 11.74, 8.12], [-5.43, 12.65, 7.22], [-4.51, 13.54, 8.12], [-7.22, 9.02, 9.02], [-6.3, 9.91, 9.92], [-5.41, 10.83, 9.02], [-4.51, 11.73, 9.92], [-3.61, 12.64, 9.02], [-2.71, 13.54, 9.92], [-7.21, 7.21, 10.83], [-6.27, 8.07, 11.73], [-5.4, 9.0, 10.82], [-4.51, 9.91, 11.72], [-3.61, 10.82, 10.81], [-2.71, 11.73, 11.71], [-1.81, 12.63, 10.81], [-0.91, 13.54, 11.72], [-7.22, 5.41, 12.63], [-6.31, 6.3, 13.54], [-5.39, 7.19, 12.63], [-4.5, 8.1, 13.53], [-3.62, 9.01, 12.61], [-2.74, 9.93, 13.5], [-1.83, 10.83, 12.61], [-0.93, 11.75, 13.51], [-0.01, 12.64, 12.62], [0.89, 13.53, 13.54], [-5.42, 5.42, 14.45], [-4.52, 6.31, 15.34], [-3.61, 7.21, 14.44], [-2.72, 8.12, 15.33], [-1.86, 9.03, 14.39], [-1.01, 9.96, 15.24], [-0.08, 10.85, 14.37], [0.47, 10.19, 16.86], [-7.22, 12.63, 9.03], [-6.31, 13.53, 9.93], [-7.18, 10.77, 10.85], [-6.3, 11.71, 11.74], [-5.41, 12.63, 10.83], [-4.51, 13.54, 11.72], [-7.14, 8.95, 12.65], [-6.27, 9.89, 13.56], [-5.4, 10.81, 12.64], [-4.51, 11.73, 13.53], [-3.62, 12.63, 12.62], [-2.72, 13.54, 13.52], [-7.21, 7.2, 14.44], [-6.31, 8.11, 15.35], [-5.39, 9.0, 14.45], [-4.5, 9.92, 15.35], [-3.63, 10.83, 14.42], [-2.74, 11.75, 15.32], [-1.83, 12.65, 14.42], [-0.92, 13.55, 15.32], [-7.17, 12.61, 12.68], [-6.29, 13.54, 13.55], [-7.13, 10.81, 14.51], [-6.27, 11.73, 15.39], [-5.4, 12.63, 14.45], [-4.51, 13.55, 15.34], [-7.21, 9.01, 16.26], [-6.31, 9.92, 17.16], [-5.39, 10.83, 16.27], [-4.51, 11.74, 17.16], [-3.63, 12.65, 16.24], [-2.74, 13.57, 17.14], [-7.22, 14.43, 14.44], [-6.32, 15.34, 15.34], [-7.21, 12.63, 16.25], [-6.32, 13.54, 17.16], [-5.42, 14.44, 16.25], [-4.52, 15.35, 17.15], [-7.23, 14.44, 18.06], [-6.35, 15.34, 18.97]]}}, "run_times": ["r²SCAN relaxation of the crystal's own cell in VASP (2 atoms): 31 s on 16 vCPUs (AMD EPYC).", "r²SCAN relaxation in VASP (184 atoms): 177 s on 32 vCPUs (Intel Xeon).", "a leg of a r²SCAN trajectory in VASP, 6 runs (184 atoms): 842 to 2,553 s each on 32 vCPUs (AMD EPYC).", "r²SCAN relaxation after a trajectory, in VASP (184 atoms): 351 s on 32 vCPUs (AMD EPYC).", "single points in VASP (r²SCAN, PBEsol, RPBE), 3 runs (184 atoms): 93 to 118 s each on 32 vCPUs (AMD EPYC, Intel Xeon).", "single point in VASP (r²SCAN), 4 runs (184 atoms): 102 to 479 s each on 32 vCPUs (AMD EPYC, Intel Xeon).", "single points in VASP (r²SCAN, HSE06), 3 runs (184 atoms): 481 to 607 s each on 32 vCPUs (AMD EPYC, Intel Xeon).", "r²SCAN single point in VASP, with Bader's charges by critic2 (184 atoms): 85 s on 32 vCPUs (AMD EPYC)."]}